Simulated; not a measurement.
{"formula": "Ca9Sb3N2", "space_group": "P-3m1", "property": "Mössbauer parameters", "of": {"nucleus": "121Sb"}, "method": {"name": "r²SCAN+rVV10", "program": "dft", "known_error": "In our tests its isomer shifts missed 16 measured ones by 0.5 mm/s on average, and its quadrupole couplings missed 83 measured ones of various elements, three of them Sb's, by 10% in the median."}, "notes": ["The parameters are for atoms at rest. Velocities are for the γ ray of 37.13 keV. The coupling is eQVzz, for the ground level's tabulated quadrupole moment Q of −543 mb (Stone, IAEA, INDC(NDS)-0833, 2021). A site's number counts its element's sites in the structure's order.", "The isomer shift is against InSb, from the density at the nucleus by a straight line that is fitted to the measured shifts of 16 sites. In our tests that line put InSb itself at +0.47 mm/s, and not at zero. How well it ranks similar crystals hasn't been tested.", "Spin–orbit coupling is left out, which can move the gradients at and beside Sb. In our tests it moved some heavy elements' by next to nothing, and Bi's in Bi₂Se₃ by over half."], "structure": {"cell": {"a": 6.888, "c": 8.443}, "sites": [["Ca", "3e", 0.5, 0, 0], ["Ca", "6i", 0.1724, 0.8276, 0.3252], ["Sb", "1a", 0, 0, 0], ["Sb", "2d", "1/3", "2/3", 0.6641], ["N", "2d", "1/3", "2/3", 0.167]], "relaxed_in": "r²SCAN+rVV10", "starting_structure": "a calculated one from the Alexandria database"}, "values": {"sites": {"Sb1": {"isomer_shift_mm_per_s": 1.79, "quadrupole_coupling_mm_per_s": -1.04, "Vzz_1e21_V_per_m2": 2.37, "asymmetry": 0, "Vzz_axis": "along c"}, "Sb2": {"isomer_shift_mm_per_s": 1.73, "quadrupole_coupling_mm_per_s": 0.47, "Vzz_1e21_V_per_m2": -1.07, "asymmetry": 0, "Vzz_axis": "along c"}}, "mean_isomer_shift_mm_per_s": 1.75}, "ground_state": {"method": "r²SCAN+rVV10", "program": "dft", "energy_above_hull_meV_per_atom": 37, "magnetic_order": "none"}, "notes_on_the_results": {"notes": ["By Löwdin's projections, Sb1's valence shell holds 1.55 s and 4.17 p electrons, of which the p orbital along the axis of Vzz holds 1.39 electrons, and the two across it 1.39 each on average; Sb2's valence shell holds 1.56 s and 4.17 p electrons, of which the p orbital along the axis of Vzz holds 1.39 electrons, and the two across it 1.39 each on average. These counts move charge from anions to cations, so they compare only between sites with like neighbours, and to about 0.03 electron. In our tests an imbalance of under 0.2 electron followed the gradient poorly. In a few test crystals an s electron was worth about −19 mm/s of shift, and a p electron +1."]}, "run_times": {"this_property": ["r²SCAN+rVV10 single point with electric field gradients, 2 runs (14 atoms): 11 s (288 k-points) and 17 s (800 k-points) on 16 vCPUs (AMD EPYC).", "r²SCAN+rVV10 single point (14 atoms, 288 k-points): 13 s on 16 vCPUs (AMD EPYC).", "Together these used 11 vCPU-minutes."]}}